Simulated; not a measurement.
{"formula": "NaC2O2", "space_group": "P2_1/c", "property": "electric field gradients and quadrupole couplings", "method": {"name": "r²SCAN", "program": "dft", "known_error": "In our tests on 74 crystals, 83 quadrupole couplings of various elements lay typically 10% from the measured ones, and within 25% four times in five, though small ones can be far off."}, "notes": ["The gradients are for atoms at rest. Vzz is the tensor's principal value of largest size. A coupling is the size of eQVzz/h, for the isotope's tabulated quadrupole moment Q (Stone, IAEA, INDC(NDS)-0833, 2021). A site's number counts its element's sites in the structure's order.", "The remaining notes are on the crystal's structure and ground state.", "The gap in r²SCAN is typically 20 to 30% too narrow, by our tests."], "caution": "Some of these results are doubtful; see the notes after them.", "values": {"sites": {"Na": {"Vzz_1e21_V_per_m2": 0.52, "asymmetry": 0.84, "Vzz_axis": "at 46° to its shortest bond (to O)", "isotope": "23Na", "quadrupole_coupling_size_MHz": 1.32, "highest_NQR_line_MHz": 0.732}, "C1": {"Vzz_1e21_V_per_m2": 3.57, "asymmetry": 0.47}, "C2": {"Vzz_1e21_V_per_m2": 3.58, "asymmetry": 0.5}, "O1": {"Vzz_1e21_V_per_m2": -12.8, "asymmetry": 0.6, "isotope": "17O", "quadrupole_coupling_size_MHz": 7.9, "highest_NQR_line_MHz": 2.23}, "O2": {"Vzz_1e21_V_per_m2": -12.9, "asymmetry": 0.58, "isotope": "17O", "quadrupole_coupling_size_MHz": 8.0, "highest_NQR_line_MHz": 2.27}}}, "structure": {"cell": {"a": 3.476, "b": 6.79, "c": 10.266, "beta": 91.38}, "sites": [["Na", "4e", 0.2098, 0.0614, 0.3492], ["C", "4e", 0.3884, 0.6418, 0.4999], ["C", "4e", 0.4009, 0.0193, 0.9047], ["O", "4e", 0.2595, 0.6865, 0.0048], ["O", "4e", 0.2846, 0.0507, 0.79]], "relaxed_in": "r²SCAN", "starting_structure": "a calculated one from the Materials Project"}, "ground_state": {"method": "r²SCAN", "program": "dft", "energy_above_hull_meV_per_atom": 265, "magnetic_order": "none"}, "notes_on_the_results": {"notes": ["Where the asymmetry is near 1, Vzz's sign and axis say little."]}, "run_times": {"this_property": ["r²SCAN single point with electric field gradients (20 atoms, 168 k-points): 7 s on 16 vCPUs (AMD EPYC)."]}}